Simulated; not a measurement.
{"formula": "CaF2", "space_group": "Fm-3m", "property": "relaxed structure and ground state", "method": {"name": "PBE", "program": "dft", "in_general": "The crystal is relaxed with density functional theory in a plane-wave PAW code, using PBE, a GGA functional, with spin. DFT starts from a learned potential's guess (PET-MAD or PET-OMat) where that lies near the starting structure, and from the starting structure too where the guess goes far. A few collinear magnetic orders are tried wherever a moment survives, and the relaxation keeps the starting symmetry unless such an order lowers it. All this is at 0 K, for perfectly ordered crystals, without zero-point energy, spin–orbit coupling, a Hubbard U or long-range dispersion forces."}, "structure": {"cell": {"a": 5.51}, "sites": [["Ca", "4a", 0, 0, 0], ["F", "8c", 0.25, 0.25, 0.25]], "relaxed_in": "PBE", "starting_structure": "a measured one from the Crystallography Open Database", "before_relaxation": {"space_group": "Fm-3m", "cell": {"a": 5.463}, "sites": [["Ca", "4a", 0, 0, 0], ["F", "8c", 0.25, 0.25, 0.25]]}}, "values": {"volume_Å3_per_atom": 13.94, "density_g_per_cm3": 3.1, "formation_energy_eV_per_atom": -3.919, "band_gap_eV": 7.14, "least_direct_gap_eV": 7.39, "magnetic_order": "none"}, "measured": ["Measured at 298 K: a = 5.463 Å (Schreyer et al., Journal of Applied Crystallography, 2014; COD 2300449). The relaxed volume is 2.6% larger."], "notes_on_the_results": {"notes": ["Relaxed CaF₂: space group Fm-3m, 3 atoms in the primitive cell, 13.94 Å³ per atom, 3.10 g/cm³", "Neighbours: Ca has 8 F at 2.39 Å [CaF₈ cube]. F has 4 Ca at 2.39 Å. The shortest Ca–Ca distance is 3.90 Å.", "Formation energy: −3.919 eV per atom, from fcc Ca (space group Fm-3m) and F₂ molecules.", "Magnetism: no moments survive from a start with parallel spins.", "Band gap (PBE): 7.14 eV, indirect, from X to Γ. The least direct gap is 7.39 eV, at Γ."]}, "run_times": {"this_calculation": ["PBE single point, 2 runs (3 atoms): 1 s (6×6×6 k-mesh, spin-polarised) and 1 s (1,024 k-points) on 4 vCPUs (Intel Xeon).", "PBE relaxation (3 atoms, 6×6×6 k-mesh, 4 steps): 1 s on 4 vCPUs (Intel Xeon).", "PBE single point with band energies, 2 runs (3 atoms, 6×6×6 k-mesh): 1 s (bands at 68 k-points) and 1 s (bands at 12 k-points) on 4 vCPUs (Intel Xeon).", "Together these used 20 vCPU-seconds."]}}